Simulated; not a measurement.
{"formula": "V6CrAl", "space_group": "Pm-3", "property": "relaxed structure and formation energy", "method": {"name": "r²SCAN", "program": "dft", "known_error": "On magnetic metals in our tests, it missed measured formation enthalpies by 0.08 eV per atom and volumes by 2% on average. Its competing phases and elements may have used any of our builds. Put on one zero, their energies agreed within 0.13 meV per atom in nine of ten, but about one magnetic run in fifty ended in another state."}, "notes": ["A learned potential took the relaxation's first steps, and DFT finished it. No distortion of lower symmetry was looked for, except any that an order of spins or orbitals brings, so the crystal may be unstable against one.", "The hull is built from a list of measured and predicted phases of these elements, in the same method. Most of those were relaxed by a learned potential and then loosely by DFT, which in a few left the potential's cell as it was.", "In our tests the cohesive energies of 22 transition metals missed by 0.4 eV per atom on average, and a compound carries its elements' errors in proportion.", "The states at the Fermi level are averaged over about 0.1 eV.", "The formation energy is relative to bcc V, antiferromagnetic bcc Cr and fcc Al.", "Our list of phases has no other structure of this formula, so none was compared.", "r²SCAN puts the magnetic metals Cr, Fe and Co too low in energy beside many of their compounds, so one that has been made can seem unstable, most of all where that element is among its competing phases. In our tests, the formation energies of CoSb, Co₂P, Zr₂Co, HfCo₂, FeGe, FeSi and Cr₃Si lay about 0.1 to 0.2 eV per atom above measured ones, but those of Pt's alloys with Cr or Fe (CrPt₃, FePt, FePt₃ and Fe₃Pt) lay about as far below.", "r²SCAN can give a metal moments that are too large, or that the real one lacks, and can choose the wrong order."], "structure": {"cell": {"a": 4.744}, "sites": [["V", "6f", 0.2431, 0, 0.5], ["Cr", "1a", 0, 0, 0], ["Al", "1b", 0.5, 0.5, 0.5]], "relaxed_in": "r²SCAN", "before_relaxation": {"source": "a calculated one from the Alexandria database", "space_group": "Pm-3", "cell": {"a": 4.753}, "sites": [["V", "6f", 0.2427, 0, 0.5], ["Cr", "1a", 0, 0, 0], ["Al", "1b", 0.5, 0.5, 0.5]]}}, "values": {"formation_energy_eV_per_atom": -0.075, "energy_above_hull_meV_per_atom": 64, "cohesive_energy_eV_per_atom": 4.46, "band_gap_eV": 0.0, "states_at_fermi_level_per_eV_per_atom": 0.83, "unenhanced_sommerfeld_coefficient_mJ_per_K2_per_mol_of_atoms": 1.96, "density_g_per_cm3": 5.98, "volume_Å3_per_atom": 13.34, "magnetic_order": "ferrimagnetic", "kind_of_order_is_decided_in_this_method": true, "net_moment_μB_per_formula_unit": 0.25, "dimensions_of_bonding": 3, "is_polar": false, "nearest_neighbours_Å": {"V–V": 2.31, "V–Cr": 2.64, "V–Al": 2.67}, "neighbours": {"V": "10 V (1 at 2.31, 1 at 2.44 and 8 at 2.91 Å), 2 Cr at 2.64 Å and 2 Al at 2.67 Å", "Cr": "12 V at 2.64 Å [distorted icosahedron]", "Al": "12 V at 2.67 Å [icosahedron]"}, "lowest_mixture_of_other_formulas": [{"formula": "V3Al", "space_group": "Fm-3m", "share_of_atoms": 0.5, "formation_energy_eV_per_atom": -0.278, "structure_is_from": "our own calculations"}, {"formula": "V", "share_of_atoms": 0.375}, {"formula": "Cr", "share_of_atoms": 0.125}], "energy_above_that_mixture_meV_per_atom": 64}, "notes_on_the_results": {"notes": ["The relaxed crystal is itself among the listed phases, one from Alexandria."]}, "run_times": {"relaxation_and_ground_state": ["The learned potential PET-OMat, first guess at the structure, which DFT may not use (8 atoms): 10 s on 4 vCPUs (AMD EPYC).", "r²SCAN single point, 11 runs (8 atoms): from 7 s (5×5×5 k-mesh, spin-polarised) to 28 s (432 k-points, spin-polarised, light settings) on 4 vCPUs (AMD EPYC), summing to 3.0 min.", "r²SCAN single point, 7 runs (16 atoms, spin-polarised): from 14 s (216 k-points, light settings) to 29 s (432 k-points) on 16 vCPUs (AMD EPYC), summing to 2.2 min.", "r²SCAN relaxation, 2 runs (spin-polarised, 5 steps): 10 s (8 atoms, 432 k-points) and 31 s (16 atoms, 180 k-points) on 16 vCPUs (AMD EPYC).", "r²SCAN single point (8 atoms, 432 k-points, spin-polarised, light settings): 31 s on 4 vCPUs (AMD EPYC).", "r²SCAN single point with band energies (8 atoms, 864 k-points, bands at 121 k-points, spin-polarised): 10 s on 16 vCPUs (AMD EPYC).", "Together these used 63 vCPU-minutes."]}}